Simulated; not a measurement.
{"formula": "KCdAu3(CN)6", "space_group": "P312", "property": "lattice thermal conductivity", "of": {"temperature_K": 600}, "method": {"name": "the phonons' Boltzmann equation with three-phonon, four-phonon and isotope scattering, and wave-like tunnelling between branches, on forces from r²SCAN", "program": "The DFT code, phono3py 4.13 and FourPhonon 1.3, with our own scripts for the force constants", "known_error": "In our tests near 300 K, some in PBEsol, crystals that were too anharmonic for this method or had imaginary modes came out at 0.3 to 4 times the measured value."}, "notes": ["Wavevectors q are in the reciprocal axes of the conventional cell.", "The values leave out spin–orbit coupling.", "The remaining notes are on the crystal's structure and ground state.", "The gap in r²SCAN is typically 20 to 30% too narrow, by our tests.", "With spin–orbit coupling a gap in r²SCAN is usually too narrow, so it needn't be nearer the real one than the gap without."], "caution": "Some of these results are doubtful; see the notes after them.", "structure": {"cell": {"a": 6.833, "c": 8.27}, "sites": [["K", "1a", 0, 0, 0], ["Cd", "1c", "1/3", "2/3", 0], ["Au", "3k", 0.8296, 0.1704, 0.5], ["C", "6l", 0.3366, 0.0257, 0.2921], ["N", "6l", 0.0633, 0.392, 0.1707]], "relaxed_in": "r²SCAN", "starting_structure": "a measured one from the Crystallography Open Database"}, "values": {"conductivity_W_per_m_K": null}, "ground_state": {"method": "r²SCAN", "program": "dft", "energy_above_hull_meV_per_atom": 248, "magnetic_order": "none"}, "notes_on_the_results": {"notes": ["The conductivity isn't settled, since the calculation gives its phonons a mean width of 60.7% of their frequencies, counting none as over 100%, which is too wide for the method, whose limit is 8%. That width may be the method's error, since the crystal has stiff bonds, with phonons up to 2230 cm⁻¹, and where such bonds swing, as in a molecular ion, this method can overstate four-phonon scattering. Without four-phonon scattering, whose calculated rates are unsure once they are so high, the mean width would be 6.0%. The fitted force constants give no imaginary phonon.", "The solution itself came to 1.11 W/(m K), as a mean over directions. That and the figures below may be far off, and count as no values. In our tests, crystals that were too anharmonic mostly came out at 0.4 to 0.9 times their measured conductivities, but CuI at 4 times. The force constants were fitted to the forces in 82 randomly displaced supercells, with Born charges found by perturbation theory with r²SCAN.", "By direction, the solution came to 0.53 W/(m K) in the plane of a and b, and 2.28 along c.", "The heat capacity is 1.83 MJ/(m³ K). In displacements as large as classical thermal motion's, the cubic forces are 24% of the harmonic ones. The strongest bonds set that figure, which says little of a loosely held atom. Over all the modes, most of which carry little heat, the phonons' widths are on average 60.7% of their frequencies, and would be 6.0% without four-phonon scattering. Four-phonon collisions make 72% of the scattering of those that carry the heat.", "Half of the heat is carried by phonons below 29 cm⁻¹, and nine tenths below 456, in a spectrum that reaches 2230 and whose widest gap runs from 514 to 2194. Half is carried by free paths of over 0.57 nm, in modes that hold 1.6% of the heat capacity. Half is carried by phonons that are faster than 1.5 km/s, and half by those that live longer than 0.39 ps. These medians follow whichever modes still carry the heat, so more scattering can raise them. Those figures are of the mean over directions. In the worst one, half of the heat is carried by modes that hold 0.46% of the heat capacity, and the carriers' velocities have a median component that way of 0.86 km/s, and their lifetimes a median of 0.79 ps. In the best, those are 1.6%, 1.4 km/s and 0.29 ps.", "By frequency, in steps of 50 cm⁻¹ from zero, the shares of the heat are 58, 20, 4, 4, 1, 0, 0, 0, 1 and 10%, with 1% above 500. By branch, counted from the lowest at each wavevector, the first 6 carry 19, 26, 7, 2, 1 and 1%, and the other 45 together 45%.", "These are the 8 modes with the largest shares of the heat on this mesh of 343 wavevectors, each with its number of equivalent wavevectors, its frequency, speed and lifetime, and their joint share: branch 2 at q = (1/7, 0, 0), ×6, 15 cm⁻¹, 1.7 km/s, 5.1 ps, 8.5%; branch 2 at q = (1/7, 0, 1/7), ×12, 16 cm⁻¹, 2.1 km/s, 2.0 ps, 8.2%; branch 3 at q = (1/7, 0, 0), ×6, 18 cm⁻¹, 1.9 km/s, 1.9 ps, 3.8%; branch 1 at q = (2/7, 0, 1/7), ×12, 18 cm⁻¹, 1.7 km/s, 1.7 ps, 3.6%; branch 1 at q = (1/7, 0, 1/7), ×12, 10 cm⁻¹, 1.2 km/s, 2.5 ps, 3.1%; branch 2 at q = (1/7, 1/7, 0), ×6, 21 cm⁻¹, 2.0 km/s, 1.6 ps, 2.5%; branch 1 at q = (1/7, 0, 0), ×6, 6 cm⁻¹, 0.74 km/s, 7.1 ps, 2.3%; branch 2 at q = (0, 0, 1/7), ×2, 12 cm⁻¹, 2.1 km/s, 3.5 ps, 2.0%. The modes nearest Γ also stand for the longer waves that the mesh misses, so their shares, and those of the lowest frequencies, depend on the mesh. The four-phonon rates are sampled at random, so the lifetime and share of a mode that is scattered mostly that way can be far off.", "It would be 31% higher without four-phonon scattering, the same with one isotope of each element, and the same by relaxation times. Tunnelling between modes gives 93% of it, or 1.0 W/(m K), which is left out of the shares of the heat above. In grains of 100 nm, whose walls scatter every phonon, it is 1.11 W/(m K), or 100% as much. That includes 1.0 W/(m K) of tunnelling, which was calculated again with the walls' scattering added to the modes' widths. Of the heat in those grains, tunnelling aside, half is carried below 31 cm⁻¹ and nine tenths below 456, and the lowest three branches carry 51%. With tunnelling, the conductivity within such a grain is 0.52 W/(m K) along a, 0.52 along b and 2.27 along c. Tunnelling isn't calculated again for the mean values without four-phonon scattering and with one isotope of each element, but is held at 1.0 W/(m K).", "By the fitted force constants, the lowest optical mode at Γ is 35 cm⁻¹, moving the atoms mostly perpendicular to c, with 84% of its kinetic energy on Au; and the lowest mode of the waves that double the cell, at M, is 20 cm⁻¹, moving the atoms mostly perpendicular to c, with 56% of its kinetic energy on Au, 17% on Cd and 11% on N. Under 40 cm⁻¹ the fit can be off by tens of cm⁻¹, and can hide a weak instability. A mode can be low because its atoms are heavy, so these shares needn't show which atom is held most loosely.", "At 600 K its phonons are strongly damped. Heat then also shifts their frequencies, which is left out, and can change the value by a third or more. The widths and the four-phonon share may be too high, and the conductivity too low, since the crystal has stiff bonds, with phonons up to 2230 cm⁻¹, and where such bonds swing, as in a molecular ion, this method can overstate four-phonon scattering.", "A separate calculation of its harmonic spectrum, by frozen waves, found no imaginary mode at its own wavevectors."]}, "run_times": {"this_property": ["Drawing of randomly displaced supercells: 2 s on 4 vCPUs (Intel Xeon).", "r²SCAN single point, 70 runs: from 7 s (51 atoms, 2×2×2 k-mesh) to 26 s (85 atoms, 2×2×2 k-mesh) on 16 vCPUs, summing to 14 min.", "r²SCAN single point, 16 runs: from 12 s (51 atoms, 2 k-points) to 24 s (68 atoms, 2 k-points) on 4 vCPUs, summing to 5.2 min.", "r²SCAN DFPT permittivity and Born charges with their ground state (17 atoms, 4×4×4 k-mesh, 180-point k-mesh for the density and further k-points of its own for the field's response): 68 s on 16 vCPUs (Intel Xeon).", "phono3py and FourPhonon, phonon Boltzmann transport with three-phonon scattering and randomly sampled four-phonon processes, after a fit of force constants to given forces (17 atoms, 343 three-phonon q-points): 2.5 min on 16 vCPUs (AMD EPYC).", "Together these used 5.0 vCPU-hours."]}}